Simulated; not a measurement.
{"material": "amorphous In₁₄Sn₈Se₇₈", "nominal_atomic_percent": {"In": 14.0, "Se": 78.0, "Sn": 8.0}, "how_its_cells_were_made": "A learned potential (a NEP) cooled 6 melts of about 100 atoms (starting temperature 1200 K) at 0.7 K/ps, under 0.3 GPa, and another, PET-MAD, annealed them. VASP, in r²SCAN+rVV10 without spin, then relaxed each glass's atoms and volume at 0 K. The melts were cooled under a load, which was chosen to bring six trial glasses near their measured densities. So fast a quench leaves more disorder than a real glass has, and the composition may really crystallise or unmix.", "cell": "Number 1 of 6. One cell's values scatter about the glass's.", "atoms_in_the_cell": {"In": 14, "Se": 78, "Sn": 8}, "structure": {"method": "A learned potential's quench, last relaxed in r²SCAN+rVV10 by our DFT code.", "cubic_cell_side_angstrom": 14.248, "positions_angstrom": {"In": [[10.62, 2.47, 9.98], [8.71, 8.78, 1.81], [4.94, 4.31, 2.32], [2.89, 4.55, 12.75], [4.62, 11.82, 9.27], [6.48, 9.59, 12.72], [4.92, 4.06, 9.48], [1.16, 5.45, 2.11], [1.58, 5.56, 9.06], [8.28, 2.25, 1.48], [3.42, 4.96, 6.07], [7.33, 11.28, 4.45], [3.51, 0.87, 11.13], [1.18, 12.59, 9.21]], "Se": [[2.25, 6.62, 4.41], [6.11, 8.35, 2.56], [12.76, 3.9, 9.67], [7.85, 1.0, 13.5], [13.73, 7.18, 11.85], [4.8, 12.55, 5.56], [1.0, 3.97, 6.91], [10.44, 5.68, 11.58], [5.4, 5.22, 11.87], [11.15, 8.79, 0.63], [5.83, 5.39, 4.67], [7.34, 4.75, 8.1], [2.71, 10.42, 10.37], [0.33, 4.39, 13.85], [6.41, 11.98, 11.19], [3.77, 2.07, 13.62], [2.95, 10.09, 3.86], [3.43, 5.92, 0.9], [14.04, 0.95, 4.27], [0.4, 10.97, 7.27], [13.33, 11.28, 2.21], [5.04, 0.74, 2.71], [10.89, 7.85, 6.32], [9.78, 8.88, 12.93], [3.98, 6.34, 8.25], [0.63, 10.23, 13.64], [1.7, 9.05, 7.4], [3.38, 14.02, 8.65], [6.29, 14.0, 6.62], [9.91, 13.77, 2.69], [1.61, 13.86, 4.88], [6.0, 1.76, 10.37], [13.17, 9.04, 10.62], [12.23, 1.47, 13.66], [14.21, 7.47, 7.91], [4.94, 13.08, 12.69], [2.35, 3.29, 10.36], [4.55, 2.66, 6.91], [9.98, 13.36, 11.18], [9.44, 6.27, 3.21], [9.48, 1.27, 8.01], [12.86, 13.63, 0.51], [11.09, 4.64, 0.43], [13.18, 10.89, 12.24], [9.77, 5.95, 5.49], [2.92, 12.76, 1.15], [10.62, 12.97, 0.56], [8.0, 11.01, 0.28], [13.73, 0.43, 8.61], [6.66, 3.6, 6.25], [4.08, 9.39, 13.75], [6.99, 4.4, 0.75], [14.08, 7.63, 1.69], [11.94, 0.43, 11.25], [8.12, 7.37, 13.75], [10.72, 2.13, 6.21], [10.03, 6.54, 9.52], [10.83, 2.79, 1.86], [9.22, 3.63, 11.83], [7.22, 7.97, 10.82], [1.8, 6.92, 11.39], [9.65, 9.99, 4.02], [0.3, 2.07, 13.55], [6.69, 8.65, 8.66], [11.67, 12.24, 6.23], [8.12, 10.52, 8.16], [6.58, 12.12, 1.92], [7.09, 1.41, 3.64], [10.09, 9.9, 9.44], [12.59, 8.03, 4.68], [6.19, 8.96, 4.84], [11.8, 5.36, 8.15], [8.38, 13.04, 6.02], [3.44, 2.43, 3.23], [11.12, 11.95, 9.53], [13.34, 4.4, 3.65], [1.21, 13.73, 11.75], [4.96, 10.62, 7.04]], "Sn": [[1.43, 12.01, 3.12], [11.34, 11.92, 3.76], [12.61, 0.4, 6.35], [4.46, 10.52, 1.8], [11.96, 6.28, 2.27], [6.14, 2.84, 12.8], [0.02, 6.04, 5.58], [2.61, 11.66, 12.65]]}}, "density": {"method": "The volume that VASP's r²SCAN+rVV10 gave after the learned potential's quench.", "known_error": "It was about 4% under the measured density in 32 chalcogenide glasses and films.", "g_per_cm3": 5.0}, "thermal_conductivity": {"method": "Calculated by the harmonic theory of Allen and Feldman, in r²SCAN+rVV10 without spin, by our plane-wave PAW DFT code. That relaxed the cell's atoms again at its volume, to 0.003 eV/Å, and found its force constants by perturbation theory, at 300 eV and Γ. They were interpolated to 4×4×4 wavevectors, with the long-ranged forces of the Born charges. A mode's diffusivity sums its couplings to the others by the heat flux, and we gave that sum's delta function a Gaussian's standard deviation of 0.37 meV, which is four spacings of the lower half of the modes. The modes have Bose–Einstein statistics, and the structure is frozen at every temperature. Anharmonicity, the long free paths of sound waves, any electrons' heat and a film's interfaces are left out.", "known_error": "It usually reads low, and it failed its check on changes. For about 35 chalcogenide glasses and films at room temperature, it gave a median of about 0.75 of the measured value, and 0.6 to 1.15 for eight in ten. Most bulk selenides read about 0.7, as did Ge₂Sb₂Te₅, the best-measured film, while one laboratory's films and two Te-rich glasses mostly read high. It followed the changes among bulk Ge–Ga–Se glasses, but among like tellurides it did worse than assuming none. Other temperatures are unchecked, and many such glasses soften or crystallise below 600 K.", "at_300_k_w_per_m_k": 0.167, "along_x_y_and_z_at_300_k_w_per_m_k": [0.157, 0.14, 0.203], "by_temperature_w_per_m_k": {"100 K": 0.152, "150 K": 0.161, "200 K": 0.164, "250 K": 0.166, "300 K": 0.167, "400 K": 0.168, "500 K": 0.168, "600 K": 0.169}}, "dielectric_response": {"method": "Perturbation theory in r²SCAN+rVV10 by our DFT code, on one shifted k-point, with the ions' part from the harmonic modes at Γ. One soft mode can dominate that part in a cell.", "known_error": "These weren't checked against measurements, and defect levels in a quenched cell's gap can inflate them. In 99 chalcogenide cells the electronic constant was a median 6% above that of a method in VASP, and the static one 9%.", "electronic_dielectric_constant": 9.0, "static_dielectric_constant": 17.7, "mean_born_charges_e": {"In": 3.06, "Se": -0.9, "Sn": 3.4}}, "run_times": ["r²SCAN+rVV10 relaxation, perturbation theory with a field and Allen–Feldman sums in our DFT code (100 atoms): 1,273 s on 16 vCPUs (Intel Xeon)."]}